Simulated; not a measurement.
{"property": "adsorption energy", "adsorbate": "SiH(NMe2)3", "adsorbate_name": "tris(dimethylamino)silane", "adsorbate_formula": "C6H19N3Si", "surface": "bare C54-TiSi₂(001)", "series": ["Adsorption of the dimethylaminosilanes on bare C54-TiSi₂(001), changing the number of amino groups", "Adsorption of SiH(NMe2)3 on bare silicides and aluminides, changing the compound"], "definition": "The energy of the slab with one adsorbate, less those of the relaxed clean slab and the free adsorbate, so that a negative one means binding. It has no zero-point, thermal or spin–orbit term.", "method": "Plane-wave PAW DFT, with a dipole correction and Gaussian smearing of 0.2 eV, extrapolated to none. r²SCAN+rVV10 relaxed the slabs at a cutoff of 570 eV with a shifted 2×2 mesh, and their energies are single points with a Γ-centred 3×3 mesh. rev-vdW-DF2, vdW-DF2 and optB88-vdW each relaxed the lowest structure and its references again, with no search of its own (so a looser form may be lower in it) and with the slab scaled to its own lattice, at 510 eV (570 for vdW-DF2 and optB88-vdW). The free adsorbate is in a box, at Γ with 0.01 eV of smearing, relaxed from a conformer that the learned potential OrbMol chose. The DFT code's cutoffs are the middle of a smooth edge, and its single points have its search for lower electronic states. The slab's runs have no spin.", "slab": "The slab was cut from the bulk crystal, with 4 atomic layers. The lowest 2 are held at the bulk's places. Its cell has 32 Ti and 64 Si, and one adsorbate on one side, which is 0.64 per nm².", "search": "The learned potential PET-MAD with D3 and another learned potential proposed poses from 240 starts and 48 further moves. DFT took a few steps in 10 trials, and went on to relax 4. The search was for the whole molecule, and didn't look for its reactions, whose products may lie much lower. Starts were put in contact, so a barrier may lie between the gas and a structure here.", "known_errors": "This sort of face wasn't checked against measurements. On others r²SCAN+rVV10 mostly bound small adsorbates too strongly, with mean errors of 23% for atoms, radicals and CO on bare metals, 31% for other molecules there and 41% on bare conducting compounds. Against the RPA on its own structures, on Cu, Ru, Mo and TiN, r²SCAN+rVV10 bound molecules more strongly by 0.42 eV on average (44%, in 38 cases), and atoms and radicals by 0.45 eV (12%, in 17). rev-vdW-DF2 did so by 21% and 13%. In 70 random cases, two searches that were at least as thorough as this one differed by over 0.05 eV in five (by up to 1.2 eV, or about 50%), and in a sixth only one of them found a minimum with the molecule whole. So a lower structure is missed in a few per cent or more. In 25 cases, 1.3 to 2 times the area moved the energy by 0.02 eV on average (1%), and 0.19 at most. On ten metallic faces two more held layers moved CO's and O's energies by 0.06 eV on average (2%), and by 0.13 at most.", "notes": ["This four-layer slab takes a slight (2×1) distortion, which is calculated and not a measured one.", "The energies here count from a higher, metastable form."], "adsorption_energy_eV": {"r²SCAN+rVV10": -1.31, "rev-vdW-DF2": -1.24, "vdW-DF2": null, "optB88-vdW": -1.4}, "why_null": {"vdW-DF2": "The slab doesn't keep its form in that functional, where atoms of the clean one moved by up to 1.0 Å."}, "agreement": "The 3 functionals agree on the sign. They span 0.16 eV, or 12% of r²SCAN+rVV10's value.", "log10_of_the_desorption_rate_per_s": {"about": "Only an estimate, which takes the binding energy for the barrier. Its prefactor of 1e16 per second is assumed, and could be off by two or three powers of ten. Each 0.1 eV of error in the energy is about another, and r²SCAN+rVV10 mostly binds too strongly, so the true rate is probably higher, and may lie outside the range. A reaction may come first.", "150 °C": {"r²SCAN+rVV10": 0, "range_over_the_functionals": [-1, 1]}, "300 °C": {"r²SCAN+rVV10": 4, "range_over_the_functionals": [4, 5]}}, "in_r²SCAN+rVV10": {"geometry": {"about": "A bond here is a distance within 0.4 Å of the sum of two covalent radii, or 0.3 Å with H.", "binding": "1 of its H is bonded to 1 Ti of the surface.", "bonds_to_the_surface": {"adsorbate H (which had bonds to 1 Si) to surface Ti": {"ang": [2.02], "bond_index_ICOBI": [0.13]}}, "height_of_its_lowest_C_over_the_outermost_Si_and_Ti_ang": 2.83, "its_most_changed_bonds_free_and_adsorbed_ang": {"Si–H": [[1.49, 1.524]], "C–H": [[1.099, 1.117], [1.097, 1.1], [1.1, 1.097], [1.09, 1.093]], "Si–N": [[1.713, 1.7], [1.716, 1.703], [1.718, 1.716]]}, "largest_move_in_the_slab_but_for_H_ang": {"Ti": 0.06}, "shortest_distance_to_its_periodic_images_ang": 6.44}, "parts_of_the_energy_eV": {"straining_the_slab": 0.03, "straining_the_adsorbate": 0.13, "between_its_periodic_images_without_the_slab": 0.0, "joining_the_two_in_those_shapes": -1.47}, "rVV10's_term_within_the_whole_eV": -0.63, "bader_charges_e": {"net_on_the_adsorbate's_atoms": -0.07, "at_its_closest_bonds_before_and_after": {"adsorbate H (which had bonds to 1 Si)": [-0.72, -0.75], "surface Ti": [1.23, 1.26]}}, "dipole_of_the_free_adsorbate_debye": 0.69, "work_function_clean_and_covered_eV": [3.84, 3.12], "d_band_centre_of_the_clean_site_from_the_fermi_level_eV": {"Ti": 0.97}, "other_relaxed_structures": [{"binding": "1 of its N is bonded to 1 Ti of the surface; 1 of its H is bonded to 1 Ti of the surface; 1 of its C is bonded to 1 Ti of the surface.", "closest_bonds": ["adsorbate N (which had bonds to 2 C and 1 Si) to surface Ti, 2.52 Å", "adsorbate H (which had bonds to 1 C) to surface Ti, 2.21 Å"], "energy_from_the_same_zero_eV": -1.3}, {"binding": "3 of its H are each bonded to 1 Ti of the surface.", "closest_bonds": ["adsorbate H (which had bonds to 1 C) to surface Ti, 2.19 Å", "adsorbate H (which had bonds to 1 C) to surface Ti, 2.21 Å"], "energy_from_the_same_zero_eV": -1.28}, {"binding": "1 of its N is bonded to 1 Ti of the surface; 1 of its H is bonded to 1 Ti of the surface.", "closest_bonds": ["adsorbate N (which had bonds to 2 C and 1 Si) to surface Ti, 2.47 Å", "adsorbate H (which had bonds to 1 Si) to surface Ti, 2.20 Å"], "energy_from_the_same_zero_eV": -1.25}], "structure": {"about": "In Å, from the slab's nearest atom, with z along the outward normal.", "cell_ang": [[12.547, 0.0, 0.0], [-1.763, 12.492, 0.0], [0.0, 0.0, 27.0]], "adsorbate": ["Si -1.09 -0.47 3.28", "H -0.37 -0.11 1.99", "C 0.71 -2.50 3.49", "N -0.67 -2.08 3.65", "C -1.50 -3.10 4.26", "H 1.17 -2.74 4.46", "H 1.31 -1.71 3.02", "H 0.78 -3.39 2.85", "H -2.46 -2.69 4.56", "H -1.01 -3.50 5.15", "H -1.68 -3.94 3.57", "C -3.74 -1.34 2.80", "N -2.80 -0.35 3.26", "C -3.47 0.87 3.71", "H -3.24 -2.21 2.37", "H -4.44 -0.88 2.06", "H -4.40 -1.70 3.60", "H -4.08 1.29 2.91", "H -2.74 1.61 4.01", "H -4.13 0.66 4.56", "C -0.59 0.58 5.74", "N -0.39 0.69 4.31", "C 0.18 1.95 3.89", "H -0.97 -0.41 6.00", "H -1.31 1.33 6.12", "H 0.35 0.73 6.27", "H 1.13 2.13 4.40", "H 0.36 1.95 2.82", "H -0.48 2.80 4.12"], "nearest_atoms_of_the_slab": ["Ti 0.00 0.00 0.00", "Ti -4.28 -1.62 -0.03", "Si -5.19 0.82 -0.06", "Si -1.59 -2.37 -0.07", "Si 0.92 -2.42 -0.08", "Si -0.82 2.70 0.03", "Si -3.46 -4.33 0.03", "Si 1.91 1.93 0.02", "Si -2.67 0.75 -0.09", "Si -7.04 -1.20 0.03", "Ti -3.56 3.15 -0.05", "Ti -0.72 -4.78 -0.06", "Si 2.76 -0.43 0.03", "Si 1.96 -5.46 -0.04", "Si -6.19 -3.56 0.03"]}}, "as_the_other_functionals_relaxed_it": {"rev-vdW-DF2": {"lattice_longer_by_percent": 0.6, "bond_from_its_H_to_Ti_ang": 2.03}, "optB88-vdW": {"lattice_longer_by_percent": 1.0, "bond_from_its_H_to_Ti_ang": 2.03}}, "orbital_levels_from_the_vacuum_eV": {"about": "An empty level within 1.2 eV of the vacuum is left out.", "r²SCAN+rVV10": {"free_adsorbate": {"highest_filled": -4.91}}}, "runs_below": "They are those on the slab with its adsorbate, and any that ran out of memory. The references' had like inputs, and are left out with their warnings. The first steps were stopped after six on purpose, which the DFT code can call a failure.", "run_times": ["relaxations with a learned potential, and not DFT (125 atoms): 47 s on one shared H100.", "search for poses with the learned potential PET-MAD-S 1.6.0 and D3 (125 atoms): 1,397 s on 16 vCPUs (AMD EPYC).", "r²SCAN+rVV10 first steps from several poses in the DFT code, 3 runs (125 atoms): 951 to 1,047 s each on 8 vCPUs (AMD EPYC, Intel Xeon).", "r²SCAN+rVV10 relaxation, 4 runs (125 atoms): 345 to 851 s each on 8 vCPUs (AMD EPYC, Intel Xeon).", "r²SCAN+rVV10 single point, 4 runs (125 atoms): 210 to 504 s each on 16 vCPUs (AMD EPYC, Intel Xeon).", "rev-vdW-DF2 relaxation (125 atoms): 315 s on 8 vCPUs (Intel Xeon).", "rev-vdW-DF2 single point (125 atoms): 122 s on 16 vCPUs (Intel Xeon).", "vdW-DF2 relaxation (125 atoms): 2,197 s on 8 vCPUs (Intel Xeon).", "vdW-DF2 single point (125 atoms): 490 s on 16 vCPUs (Intel Xeon).", "optB88-vdW relaxation (125 atoms): 509 s on 8 vCPUs (AMD EPYC).", "optB88-vdW single point (125 atoms): 69 s on 16 vCPUs (AMD EPYC)."]}